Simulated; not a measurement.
{"formula": "MoPd3", "space_group": "Pmmn", "property": "optical response and colour of a metal", "method": {"name": "r²SCAN", "program": "dft", "known_error": "In our tests on 21 metals, its reflectance near 633 nm missed the measured one by 4 percentage points in the median, but by 19 to 28 in copper, TiN and AuAl₂, and in an earlier test by 38 in VN."}, "notes": ["The spectrum is that of independent particles, without local fields or spin–orbit coupling. The free electrons' damping isn't calculated, but taken as 0.1 eV. The transitions between bands are smeared by 0.1 eV, and their lifetimes, which would smooth peaks and dips, are left out.", "A reflectance is a flat surface's at normal incidence, and the colour is that of its mirror reflection in daylight. They and ε are means over polarisations. The film is free-standing and has that mean ε, and the sunlight is AM1.5G. The sphere is far smaller than the wavelength, and a value for a range is a mean over photon energy. The dip is the lowest clear local minimum from 390 to 750 nm, and its place is only rough.", "The lowest plasmon is taken as the first energy at which ε₁ rises through zero with an ε₂ under 2, or under 5 if that zero is sharp. The strongest peak of energy loss can lie far higher. Over 8 eV ε₁ often grazes zero, so the plasmon can be many eV wide, and another zero could have counted. Its energy hasn't been tested against measurement."], "caution": "The crystal's structure or ground state is in some doubt; see the notes after the results.", "values": {"unscreened_plasma_energy_of_free_electrons_eV": 4.33, "least_unscreened_plasma_energy_over_polarisations_eV": 2.72, "polarisation_of_plasmon_and_onset": "along b", "lowest_plasmon_eV": 9.09, "interband_onset_eV": null, "reflectance_percent": {"450 nm": 67, "550 nm": 66, "633 nm": 64, "650 nm": 63}, "permittivity_at_633_nm": {"ε1": 5.9, "ε2": 43}, "dip_in_reflectance": {"wavelength_nm": 700, "reflectance_percent": 63}, "interband_ε2": {"0.5 eV": 39, "0.75 eV": 42, "1 eV": 53, "1.25 eV": 56, "1.5 eV": 44, "2 eV": 43, "3 eV": 27, "5 eV": 6.8}, "colour_CIELAB": {"L*": 85, "a*": -1, "b*": -1, "C*": 2}, "sunlight_absorbed_by_an_opaque_piece_percent": 34, "daylight_through_a_10_nm_film_percent": 9, "width_of_hyperbolic_range_eV": 0.0, "absorption_of_a_small_sphere_in_water_um2_per_um3": {"400 to 700 nm": 7.5, "700 to 1350 nm": 2.7}, "mean_interband_ε2_from_800_to_2500_nm": 48}, "structure": {"origin_choice": 2, "cell": {"a": 4.548, "b": 5.404, "c": 4.823}, "sites": [["Mo", "2a", 0.25, 0.25, 0.1582], ["Pd", "2b", 0.25, 0.75, 0.152], ["Pd", "4e", 0.25, 0.0002, 0.6621]], "relaxed_in": "r²SCAN", "starting_structure": "a calculated one from the Alexandria database"}, "ground_state": {"method": "r²SCAN", "program": "dft", "energy_above_hull_meV_per_atom": 40, "magnetic_order": "none"}, "notes_on_the_results": {"notes": ["The free electrons' plasma energy is 4.33 eV (3.0 along a, 6.3 along b and 2.7 along c). The plasmon is given for light polarised along b, where the crystal conducts best. With the transitions between bands, the lowest plasmon lies at 9.09 eV, where that polarisation's ε₁ rises through zero and ε₂, with the free electrons' part, is 1.4.", "Up to 8 eV, the mean ε₂ of the transitions between bands has a local peak of 56 at 1.2 eV. For light polarised along b, the ε₂ of the transitions between bands is already over 1 at 0.3 eV, the lowest energy that is looked at, so no onset is given. A clear window, in which it stays under 1 just above the plasmon, is looked for only where the plasmon lies under 5 eV.", "At 633 nm, by axis, ε is 7.7 + 43i along a, −2.4 + 34i along b and 12 + 52i along c. Depending on the polarisation, it reflects 63% along a, 63% along b and 65% along c, a contrast of 2 points.", "The absorption of a small sphere of it in water has no strong, clear peak between 0.5 and 5 eV, but rises to 68 μm² per μm³ by 5 eV. The sphere's plasmon needs ε₁ near −3.5 and a small ε₂.", "From 0.35 eV to 2.37 eV, ε₁ is negative for one polarisation and positive for another, and that is the widest of several such stretches. But to count as hyperbolic it has to be larger in size than ε₂ in both, and no such range is 0.05 eV wide. Within that stretch it comes nearest at 0.59 eV, where ε is 26 + 41i along a, −63 + 64i along b and 36 + 35i along c.", "The remaining notes are on the crystal's structure and ground state.", "Learned potentials relaxed some other structures of this formula and put them higher, and DFT didn't calculate them, so one may still be lower."]}, "run_times": {"this_property": ["r²SCAN single point with independent-particle optics (8 atoms, 504 k-points, 252-point k-mesh for the optics, 147 bands, k·p interpolation between the k-points): 2.0 min on 4 vCPUs (Intel Xeon)."]}}